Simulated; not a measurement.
{"material": "amorphous Ca₀.₆La₀.₄O₁.₂ on 4H-SiC", "family": "amorphous insulators on GaN and silicon carbide", "design": {"channel": "4H-SiC", "host": "Ca", "guest": "La", "share": 0.4, "nitrogen": 0}, "what": "one periodic stack of amorphous Ca₀.₆La₀.₄O₁.₂ and 4H-SiC(0001), with two interfaces", "formula": "Ca27La18C120H24O66Si120", "method": "Quenched from the melt with the learned potential PET-MAD, and partly relaxed in r²SCAN with the channel's inner planes held. The barriers use this stack's line-up, HSE06 edges for the channel, and dielectric-dependent PBE0 edges for the vibrating glass. The channel is two mirrored halves, whose backs are capped with hydrogen and face each other across a gap.", "check_against_measurements": {"summary": "Barriers for holes were compared with 18 photoemission values from three groups, mostly of simple oxides on GaN. A change of insulator within one group's values was 0.63 eV off, against 1.03 eV for predicting no change, but among the metal oxides alone it was hardly better than predicting no change. Barriers for electrons failed the same check (1.6 eV off, no better than no change), and oxynitrides, the interface's own dipole and the other properties are unchecked.", "properties": {"barrier for holes": {"bar": "missed, with an error in a change of 0.63 eV, where 0.5 was allowed and predicting no change gives 1.03", "least_change_taken_as_resolved": "0.65 eV"}}, "failed": {"barrier for electrons": "an error in a change of 1.63 eV, against a bar of 0.50 and 1.60 for predicting no change"}}, "known_limit": "Against 12 measured cases on GaN and SiC, ten of this method's conduction edges were within about 0.8 eV, as often high as low. MgO's was about 3 eV too low, and that of an oxide of Al and Ti 1.5 eV too high. So a change in the barrier for electrons between insulators was no better than predicting none.", "caveats": ["By our own rule, a cell is partly crystallised if its cations' strongest Bragg peak is over half a perfect crystal's. Glassy ones have 0.15 to 0.4 of it, and some lie between.", "The hybrid's gaps of these glasses can miss those of real films by about 2 eV either way. Silica's is 9.9 eV against a measured 8.9 (Afanas'ev and Stesmans, 2000), and MgO's barriers on GaN are 2.3 eV for holes and 0.1 for electrons, against a measured 1.2 and 2.8 (Supardan and colleagues, 2019)."], "quench_ps": 13.8, "partly_crystallised": false, "strongest_bragg_peak_of_the_cations": 0.29, "barriers_ev": {"electrons": -0.922, "holes": 2.469}, "r2scan_gap_at_one_k_point_ev": 1.149, "largest_force_left_ev_angstrom": 0.143, "structure_from_learned_potential": {"lattice_angstrom": [[9.228, 5.328, 0.0], [-9.228, 5.328, 0.0], [0.0, 0.0, 50.792]], "sites_fractional": [["Si", 0.0018, 0.5046, 0.5409], ["Si", 0.1699, 0.8354, 0.5396], ["Si", 0.9948, 0.9928, 0.5397], ["Si", 0.1702, 0.329, 0.5407], ["Si", 0.3322, 0.664, 0.5399], ["Si", 0.3394, 0.1685, 0.5397], ["Si", 0.5015, 0.4993, 0.5392], ["Si", 0.6651, 0.8331, 0.5411], ["Si", 0.5005, 0.9989, 0.5406], ["Si", 0.6667, 0.3321, 0.5407], ["Si", 0.8299, 0.6647, 0.5319], ["Si", 0.8371, 0.1669, 0.5417], ["C", 0.1669, 0.6676, 0.5273], ["C", 0.3351, 0.0001, 0.5271], ["C", 0.1657, 0.1609, 0.5277], ["C", 0.3337, 0.4976, 0.5272], ["C", 0.4996, 0.832, 0.5275], ["C", 0.5035, 0.3345, 0.5267], ["C", 0.665, 0.6684, 0.5262], ["C", 0.8322, 0.9993, 0.5277], ["C", 0.6693, 0.1665, 0.5282], ["C", 0.833, 0.4974, 0.5269], ["C", 0.0008, 0.8311, 0.5262], ["C", 0.0028, 0.3356, 0.5288], ["Si", 0.167, 0.6667, 0.4902], ["Si", 0.334, 0.9999, 0.4902], ["Si", 0.1663, 0.1659, 0.4905], ["Si", 0.3328, 0.4992, 0.4903], ["Si", 0.5, 0.8335, 0.4905], ["Si", 0.5003, 0.3331, 0.49], ["Si", 0.6656, 0.6672, 0.4891], ["Si", 0.8328, 0.0005, 0.4905], ["Si", 0.667, 0.1663, 0.4908], ["Si", 0.8332, 0.4986, 0.4894], ["Si", 0.001, 0.8338, 0.4891], ["Si", 0.0006, 0.3338, 0.4909], ["C", 0.1667, 0.5, 0.4777], ["C", 0.3333, 0.8333, 0.4777], ["C", 0.1667, 1.0, 0.4777], ["C", 0.3333, 0.3333, 0.4777], ["C", 0.5, 0.6667, 0.4777], ["C", 0.5, 0.1667, 0.4777], ["C", 0.6667, 0.5, 0.4777], ["C", 0.8333, 0.8333, 0.4777], ["C", 0.6667, 1.0, 0.4777], ["C", 0.8333, 0.3333, 0.4777], ["C", 0.0, 0.6667, 0.4777], ["C", 0.0, 0.1667, 0.4777], ["Si", 0.1667, 0.5, 0.4404], ["Si", 0.3333, 0.8333, 0.4404], ["Si", 0.1667, 1.0, 0.4404], ["Si", 0.3333, 0.3333, 0.4404], ["Si", 0.5, 0.6667, 0.4404], ["Si", 0.5, 0.1667, 0.4404], ["Si", 0.6667, 0.5, 0.4404], ["Si", 0.8333, 0.8333, 0.4404], ["Si", 0.6667, 1.0, 0.4404], ["Si", 0.8333, 0.3333, 0.4404], ["Si", 0.0, 0.6667, 0.4404], ["Si", 0.0, 0.1667, 0.4404], ["C", 0.1667, 0.6667, 0.428], ["C", 0.3333, 0.0, 0.428], ["C", 0.1667, 0.1667, 0.428], ["C", 0.3333, 0.5, 0.428], ["C", 0.5, 0.8333, 0.428], ["C", 0.5, 0.3333, 0.428], ["C", 0.6667, 0.6667, 0.428], ["C", 0.8333, 0.0, 0.428], ["C", 0.6667, 0.1667, 0.428], ["C", 0.8333, 0.5, 0.428], ["C", 0.0, 0.8333, 0.428], ["C", 0.0, 0.3333, 0.428], ["Si", 0.1667, 0.6667, 0.3908], ["Si", 0.3333, 0.0, 0.3908], ["Si", 0.1667, 0.1667, 0.3908], ["Si", 0.3333, 0.5, 0.3908], ["Si", 0.5, 0.8333, 0.3908], ["Si", 0.5, 0.3333, 0.3908], ["Si", 0.6667, 0.6667, 0.3908], ["Si", 0.8333, 0.0, 0.3908], ["Si", 0.6667, 0.1667, 0.3908], ["Si", 0.8333, 0.5, 0.3908], ["Si", 0.0, 0.8333, 0.3908], ["Si", 0.0, 0.3333, 0.3908], ["C", 1.0, 0.5, 0.3785], ["C", 0.1667, 0.8333, 0.3785], ["C", 0.0, 0.0, 0.3785], ["C", 0.1667, 0.3333, 0.3785], ["C", 0.3333, 0.6667, 0.3785], ["C", 0.3333, 0.1667, 0.3785], ["C", 0.5, 0.5, 0.3785], ["C", 0.6667, 0.8333, 0.3785], ["C", 0.5, 1.0, 0.3785], ["C", 0.6667, 0.3333, 0.3785], ["C", 0.8333, 0.6667, 0.3785], ["C", 0.8333, 0.1667, 0.3785], ["Si", 1.0, 0.5, 0.3413], ["Si", 0.1667, 0.8333, 0.3413], ["Si", 0.0, 0.0, 0.3413], ["Si", 0.1667, 0.3333, 0.3413], ["Si", 0.3333, 0.6667, 0.3413], ["Si", 0.3333, 0.1667, 0.3413], ["Si", 0.5, 0.5, 0.3413], ["Si", 0.6667, 0.8333, 0.3413], ["Si", 0.5, 1.0, 0.3413], ["Si", 0.6667, 0.3333, 0.3413], ["Si", 0.8333, 0.6667, 0.3413], ["Si", 0.8333, 0.1667, 0.3413], ["C", 0.1667, 0.6667, 0.3288], ["C", 0.3333, 0.0, 0.3288], ["C", 0.1667, 0.1667, 0.3288], ["C", 0.3333, 0.5, 0.3288], ["C", 0.5, 0.8333, 0.3288], ["C", 0.5, 0.3333, 0.3288], ["C", 0.6667, 0.6667, 0.3288], ["C", 0.8333, 0.0, 0.3288], ["C", 0.6667, 0.1667, 0.3288], ["C", 0.8333, 0.5, 0.3288], ["C", 0.0, 0.8333, 0.3288], ["C", 0.0, 0.3333, 0.3288], ["H", 0.1667, 0.6667, 0.3078], ["H", 0.3333, 0.0, 0.3078], ["H", 0.1667, 0.1667, 0.3078], ["H", 0.3333, 0.5, 0.3078], ["H", 0.5, 0.8333, 0.3078], ["H", 0.5, 0.3333, 0.3078], ["H", 0.6667, 0.6667, 0.3078], ["H", 0.8333, 0.0, 0.3078], ["H", 0.6667, 0.1667, 0.3078], ["H", 0.8333, 0.5, 0.3078], ["H", 0.0, 0.8333, 0.3078], ["H", 0.0, 0.3333, 0.3078], ["Si", 0.9997, 0.4988, 0.0002], ["Si", 0.1729, 0.8348, 0.9996], ["Si", 0.0035, 0.0053, 0.9996], ["Si", 0.1642, 0.333, 0.9993], ["Si", 0.3362, 0.6649, 0.9992], ["Si", 0.3327, 0.1683, 0.0012], ["Si", 0.4994, 0.4997, 0.0002], ["Si", 0.6736, 0.8346, 0.9983], ["Si", 0.5056, 0.0027, 0.9999], ["Si", 0.6627, 0.3326, 0.9999], ["Si", 0.8379, 0.6648, 0.9999], ["Si", 0.8327, 0.169, 0.9991], ["C", 0.1691, 0.6668, 0.0118], ["C", 0.3366, 0.0014, 0.0122], ["C", 0.1667, 0.1686, 0.0129], ["C", 0.3327, 0.499, 0.0123], ["C", 0.5041, 0.8331, 0.0113], ["C", 0.4989, 0.3344, 0.013], ["C", 0.6697, 0.667, 0.0115], ["C", 0.8348, 0.0018, 0.0116], ["C", 0.6679, 0.1686, 0.0126], ["C", 0.8331, 0.4983, 0.0126], ["C", 0.0041, 0.8357, 0.0114], ["C", 0.9994, 0.333, 0.0123], ["Si", 0.1672, 0.6667, 0.0493], ["Si", 0.3339, 0.0001, 0.0495], ["Si", 0.1664, 0.1671, 0.0497], ["Si", 0.333, 0.4997, 0.0494], ["Si", 0.501, 0.8332, 0.049], ["Si", 0.4999, 0.3337, 0.0498], ["Si", 0.6672, 0.667, 0.0492], ["Si", 0.8333, 0.0003, 0.0491], ["Si", 0.6671, 0.1671, 0.0495], ["Si", 0.8331, 0.4995, 0.0496], ["Si", 0.0009, 0.8339, 0.0491], ["Si", 0.9997, 0.333, 0.0494], ["C", 0.1667, 0.5, 0.0619], ["C", 0.3333, 0.8333, 0.0619], ["C", 0.1667, 1.0, 0.0619], ["C", 0.3333, 0.3333, 0.0619], ["C", 0.5, 0.6667, 0.0619], ["C", 0.5, 0.1667, 0.0619], ["C", 0.6667, 0.5, 0.0619], ["C", 0.8333, 0.8333, 0.0619], ["C", 0.6667, 1.0, 0.0619], ["C", 0.8333, 0.3333, 0.0619], ["C", 0.0, 0.6667, 0.0619], ["C", 0.0, 0.1667, 0.0619], ["Si", 0.1667, 0.5, 0.0991], ["Si", 0.3333, 0.8333, 0.0991], ["Si", 0.1667, 1.0, 0.0991], ["Si", 0.3333, 0.3333, 0.0991], ["Si", 0.5, 0.6667, 0.0991], ["Si", 0.5, 0.1667, 0.0991], ["Si", 0.6667, 0.5, 0.0991], ["Si", 0.8333, 0.8333, 0.0991], ["Si", 0.6667, 1.0, 0.0991], ["Si", 0.8333, 0.3333, 0.0991], ["Si", 0.0, 0.6667, 0.0991], ["Si", 0.0, 0.1667, 0.0991], ["C", 0.1667, 0.6667, 0.1116], ["C", 0.3333, 0.0, 0.1116], ["C", 0.1667, 0.1667, 0.1116], ["C", 0.3333, 0.5, 0.1116], ["C", 0.5, 0.8333, 0.1116], ["C", 0.5, 0.3333, 0.1116], ["C", 0.6667, 0.6667, 0.1116], ["C", 0.8333, 0.0, 0.1116], ["C", 0.6667, 0.1667, 0.1116], ["C", 0.8333, 0.5, 0.1116], ["C", 0.0, 0.8333, 0.1116], ["C", 0.0, 0.3333, 0.1116], ["Si", 0.1667, 0.6667, 0.1487], ["Si", 0.3333, 0.0, 0.1487], ["Si", 0.1667, 0.1667, 0.1487], ["Si", 0.3333, 0.5, 0.1487], ["Si", 0.5, 0.8333, 0.1487], ["Si", 0.5, 0.3333, 0.1487], ["Si", 0.6667, 0.6667, 0.1487], ["Si", 0.8333, 0.0, 0.1487], ["Si", 0.6667, 0.1667, 0.1487], ["Si", 0.8333, 0.5, 0.1487], ["Si", 0.0, 0.8333, 0.1487], ["Si", 0.0, 0.3333, 0.1487], ["C", 1.0, 0.5, 0.161], ["C", 0.1667, 0.8333, 0.161], ["C", 0.0, 0.0, 0.161], ["C", 0.1667, 0.3333, 0.161], ["C", 0.3333, 0.6667, 0.161], ["C", 0.3333, 0.1667, 0.161], ["C", 0.5, 0.5, 0.161], ["C", 0.6667, 0.8333, 0.161], ["C", 0.5, 1.0, 0.161], ["C", 0.6667, 0.3333, 0.161], ["C", 0.8333, 0.6667, 0.161], ["C", 0.8333, 0.1667, 0.161], ["Si", 1.0, 0.5, 0.1983], ["Si", 0.1667, 0.8333, 0.1983], ["Si", 0.0, 0.0, 0.1983], ["Si", 0.1667, 0.3333, 0.1983], ["Si", 0.3333, 0.6667, 0.1983], ["Si", 0.3333, 0.1667, 0.1983], ["Si", 0.5, 0.5, 0.1983], ["Si", 0.6667, 0.8333, 0.1983], ["Si", 0.5, 1.0, 0.1983], ["Si", 0.6667, 0.3333, 0.1983], ["Si", 0.8333, 0.6667, 0.1983], ["Si", 0.8333, 0.1667, 0.1983], ["C", 0.1667, 0.6667, 0.2107], ["C", 0.3333, 0.0, 0.2107], ["C", 0.1667, 0.1667, 0.2107], ["C", 0.3333, 0.5, 0.2107], ["C", 0.5, 0.8333, 0.2107], ["C", 0.5, 0.3333, 0.2107], ["C", 0.6667, 0.6667, 0.2107], ["C", 0.8333, 0.0, 0.2107], ["C", 0.6667, 0.1667, 0.2107], ["C", 0.8333, 0.5, 0.2107], ["C", 0.0, 0.8333, 0.2107], ["C", 0.0, 0.3333, 0.2107], ["H", 0.1667, 0.6667, 0.2318], ["H", 0.3333, 0.0, 0.2318], ["H", 0.1667, 0.1667, 0.2318], ["H", 0.3333, 0.5, 0.2318], ["H", 0.5, 0.8333, 0.2318], ["H", 0.5, 0.3333, 0.2318], ["H", 0.6667, 0.6667, 0.2318], ["H", 0.8333, 0.0, 0.2318], ["H", 0.6667, 0.1667, 0.2318], ["H", 0.8333, 0.5, 0.2318], ["H", 0.0, 0.8333, 0.2318], ["H", 0.0, 0.3333, 0.2318], ["O", 0.3273, 0.1719, 0.969], ["O", 0.8893, 0.2233, 0.9069], ["O", 0.6621, 0.4673, 0.9099], ["Ca", 0.435, 0.9562, 0.6653], ["La", 0.0805, 0.4058, 0.6022], ["Ca", 0.9307, 0.7066, 0.5867], ["O", 0.5555, 0.3342, 0.6897], ["O", 0.4795, 0.4853, 0.6315], ["Ca", 0.8881, 0.6353, 0.7589], ["Ca", 0.1614, 0.1236, 0.7078], ["La", 0.7524, 0.3273, 0.6716], ["O", 0.7458, 0.7614, 0.7384], ["O", 0.9969, 0.4962, 0.968], ["O", 0.9662, 0.8341, 0.7869], ["O", 0.5188, 0.5127, 0.5706], ["O", 0.994, 0.0767, 0.8384], ["O", 0.5398, 0.9653, 0.8566], ["O", 0.995, 0.5218, 0.5728], ["O", 0.9115, 0.4857, 0.7921], ["Ca", 0.0011, 0.196, 0.6607], ["Ca", 0.1156, 0.743, 0.6969], ["O", 0.5735, 0.8076, 0.813], ["O", 0.2744, 0.0198, 0.687], ["Ca", 0.3885, 0.2494, 0.6586], ["Ca", 0.1206, 0.6112, 0.8148], ["Ca", 0.4839, 0.6447, 0.5995], ["O", 0.4976, 0.9976, 0.5724], ["O", 0.34, 0.6618, 0.9669], ["O", 0.8635, 0.5824, 0.6811], ["O", 0.3427, 0.8437, 0.9163], ["O", 0.8028, 0.7383, 0.8461], ["La", 0.747, 0.4937, 0.8227], ["Ca", 0.2431, 0.2278, 0.8478], ["Ca", 0.0101, 0.8462, 0.9461], ["Ca", 0.1718, 0.0715, 0.5961], ["O", 0.1763, 0.3178, 0.5725], ["O", 0.2851, 0.3063, 0.8046], ["O", 0.6044, 0.6742, 0.6815], ["Ca", 0.5108, 0.3557, 0.5985], ["La", 0.0535, 0.8873, 0.8291], ["Ca", 0.0448, 0.2368, 0.806], ["La", 0.4545, 0.2998, 0.7749], ["O", 0.6855, 0.835, 0.9654], ["O", 0.1603, 0.8412, 0.5716], ["O", 0.6009, 0.2856, 0.6349], ["La", 0.6748, 0.1649, 0.605], ["O", 0.4854, 0.4073, 0.8521], ["La", 0.3242, 0.8317, 0.6046], ["La", 0.3601, 0.5659, 0.6659], ["O", 0.8898, 0.2918, 0.6348], ["O", 0.7859, 0.4032, 0.863], ["Ca", 0.7046, 0.6035, 0.6504], ["O", 0.6763, 0.3406, 0.5726], ["O", 0.5014, 0.0755, 0.7641], ["O", 0.0653, 0.6945, 0.8523], ["O", 0.8481, 0.6616, 0.9677], ["La", 0.3093, 0.8642, 0.873], ["La", 0.859, 0.6497, 0.8859], ["O", 0.8286, 0.1748, 0.9669], ["Ca", 0.8748, 0.0496, 0.9382], ["O", 0.6615, 0.8218, 0.5727], ["O", 0.0388, 0.1017, 0.6263], ["O", 0.8594, 0.7696, 0.6221], ["La", 0.9869, 0.3928, 0.8756], ["La", 0.8182, 0.3539, 0.9393], ["Ca", 0.6727, 0.5511, 0.7109], ["O", 0.6793, 0.4033, 0.746], ["O", 0.1654, 0.4468, 0.836], ["O", 0.3032, 0.7339, 0.6798], ["La", 0.5385, 0.2738, 0.8804], ["La", 0.4992, 0.9924, 0.8109], ["La", 0.3249, 0.3284, 0.9407], ["O", 0.2571, 0.8496, 0.8057], ["O", 0.0011, 0.5531, 0.9077], ["O", 0.0088, 0.0158, 0.9673], ["Ca", 0.4764, 0.141, 0.7178], ["O", 0.552, 0.9387, 0.6258], ["O", 0.8461, 0.1658, 0.5739], ["O", 0.2261, 0.3115, 0.6777], ["O", 0.6389, 0.0944, 0.6926], ["O", 0.1851, 0.8381, 0.9669], ["O", 0.2929, 0.1491, 0.7445], ["O", 0.3552, 0.1773, 0.9106], ["O", 0.3229, 0.6582, 0.5716], ["Ca", 0.7431, 0.9195, 0.8493], ["O", 0.9479, 0.0023, 0.6852], ["O", 0.3584, 0.1805, 0.5711], ["O", 0.8527, 0.8198, 0.9143], ["O", 0.8346, 0.1017, 0.7828], ["Ca", 0.0436, 0.925, 0.6512], ["O", 0.2881, 0.0478, 0.8537], ["La", 0.7521, 0.8421, 0.7791], ["Ca", 0.1675, 0.6505, 0.9416], ["Ca", 0.2169, 0.9232, 0.7641], ["La", 0.4396, 0.5526, 0.8237], ["O", 0.4936, 0.4967, 0.9678], ["Ca", 0.7258, 0.8881, 0.7014], ["La", 0.7508, 0.2555, 0.7685], ["O", 0.9765, 0.9561, 0.571], ["O", 0.2551, 0.9764, 0.6282], ["O", 0.6027, 0.5508, 0.7949], ["O", 0.6507, 0.331, 0.9681], ["O", 0.0918, 0.7421, 0.7388], ["O", 0.5136, 0.0063, 0.9678], ["Ca", 0.5071, 0.8371, 0.9446], ["Ca", 0.6779, 0.6342, 0.9422], ["O", 0.1606, 0.3292, 0.9672], ["Ca", 0.3655, 0.0323, 0.9426], ["Ca", 0.8306, 0.957, 0.6029], ["O", 0.6126, 0.2604, 0.8058], ["O", 0.2672, 0.5941, 0.6238]]}, "structure_after_r2scan": {"lattice_angstrom": [[9.228, 5.328, 0.0], [-9.228, 5.328, 0.0], [0.0, 0.0, 50.792]], "sites_fractional": [["Si", 0.0017, 0.5064, 0.541], ["Si", 0.1681, 0.8352, 0.5393], ["Si", 0.9937, 0.9943, 0.5393], ["Si", 0.1692, 0.3295, 0.5407], ["Si", 0.3309, 0.6634, 0.5396], ["Si", 0.3375, 0.1683, 0.54], ["Si", 0.5001, 0.4995, 0.5393], ["Si", 0.6645, 0.8344, 0.5409], ["Si", 0.4963, 0.9961, 0.5405], ["Si", 0.6638, 0.3315, 0.5412], ["Si", 0.829, 0.6644, 0.5294], ["Si", 0.8345, 0.167, 0.5418], ["C", 0.1662, 0.668, 0.5272], ["C", 0.3332, 0.0003, 0.5271], ["C", 0.1648, 0.1614, 0.5278], ["C", 0.3327, 0.4975, 0.5272], ["C", 0.4985, 0.8313, 0.5275], ["C", 0.5018, 0.3344, 0.527], ["C", 0.6644, 0.6685, 0.5264], ["C", 0.8312, 0.0004, 0.5278], ["C", 0.6665, 0.1658, 0.5288], ["C", 0.8314, 0.4974, 0.5273], ["C", 0.999, 0.8312, 0.5261], ["C", 0.0011, 0.3359, 0.5292], ["Si", 0.1672, 0.6668, 0.4902], ["Si", 0.3338, 0.9999, 0.4902], ["Si", 0.1663, 0.166, 0.4905], ["Si", 0.3327, 0.4988, 0.4903], ["Si", 0.5, 0.8335, 0.4905], ["Si", 0.4997, 0.3326, 0.4902], ["Si", 0.6651, 0.6673, 0.4889], ["Si", 0.8325, 0.001, 0.4905], ["Si", 0.6661, 0.166, 0.491], ["Si", 0.8329, 0.4981, 0.4892], ["Si", 0.001, 0.834, 0.4887], ["Si", 0.0007, 0.334, 0.4911], ["C", 0.1667, 0.5, 0.4777], ["C", 0.3333, 0.8333, 0.4777], ["C", 0.1667, 1.0, 0.4777], ["C", 0.3333, 0.3333, 0.4777], ["C", 0.5, 0.6667, 0.4777], ["C", 0.5, 0.1667, 0.4777], ["C", 0.6667, 0.5, 0.4777], ["C", 0.8333, 0.8333, 0.4777], ["C", 0.6667, 1.0, 0.4777], ["C", 0.8333, 0.3333, 0.4777], ["C", 0.0, 0.6667, 0.4777], ["C", 0.0, 0.1667, 0.4777], ["Si", 0.1667, 0.5, 0.4404], ["Si", 0.3333, 0.8333, 0.4404], ["Si", 0.1667, 1.0, 0.4404], ["Si", 0.3333, 0.3333, 0.4404], ["Si", 0.5, 0.6667, 0.4404], ["Si", 0.5, 0.1667, 0.4404], ["Si", 0.6667, 0.5, 0.4404], ["Si", 0.8333, 0.8333, 0.4404], ["Si", 0.6667, 1.0, 0.4404], ["Si", 0.8333, 0.3333, 0.4404], ["Si", 0.0, 0.6667, 0.4404], ["Si", 0.0, 0.1667, 0.4404], ["C", 0.1667, 0.6667, 0.428], ["C", 0.3333, 0.0, 0.428], ["C", 0.1667, 0.1667, 0.428], ["C", 0.3333, 0.5, 0.428], ["C", 0.5, 0.8333, 0.428], ["C", 0.5, 0.3333, 0.428], ["C", 0.6667, 0.6667, 0.428], ["C", 0.8333, 0.0, 0.428], ["C", 0.6667, 0.1667, 0.428], ["C", 0.8333, 0.5, 0.428], ["C", 0.0, 0.8333, 0.428], ["C", 0.0, 0.3333, 0.428], ["Si", 0.1667, 0.6667, 0.3908], ["Si", 0.3333, 0.0, 0.3908], ["Si", 0.1667, 0.1667, 0.3908], ["Si", 0.3333, 0.5, 0.3908], ["Si", 0.5, 0.8333, 0.3908], ["Si", 0.5, 0.3333, 0.3908], ["Si", 0.6667, 0.6667, 0.3908], ["Si", 0.8333, 0.0, 0.3908], ["Si", 0.6667, 0.1667, 0.3908], ["Si", 0.8333, 0.5, 0.3908], ["Si", 0.0, 0.8333, 0.3908], ["Si", 0.0, 0.3333, 0.3908], ["C", 1.0, 0.5, 0.3785], ["C", 0.1667, 0.8333, 0.3785], ["C", 0.0, 0.0, 0.3785], ["C", 0.1667, 0.3333, 0.3785], ["C", 0.3333, 0.6667, 0.3785], ["C", 0.3333, 0.1667, 0.3785], ["C", 0.5, 0.5, 0.3785], ["C", 0.6667, 0.8333, 0.3785], ["C", 0.5, 1.0, 0.3785], ["C", 0.6667, 0.3333, 0.3785], ["C", 0.8333, 0.6667, 0.3785], ["C", 0.8333, 0.1667, 0.3785], ["Si", 1.0, 0.5, 0.3413], ["Si", 0.1667, 0.8333, 0.3413], ["Si", 0.0, 0.0, 0.3413], ["Si", 0.1667, 0.3333, 0.3413], ["Si", 0.3333, 0.6667, 0.3413], ["Si", 0.3333, 0.1667, 0.3413], ["Si", 0.5, 0.5, 0.3413], ["Si", 0.6667, 0.8333, 0.3413], ["Si", 0.5, 1.0, 0.3413], ["Si", 0.6667, 0.3333, 0.3413], ["Si", 0.8333, 0.6667, 0.3413], ["Si", 0.8333, 0.1667, 0.3413], ["C", 0.1667, 0.6667, 0.3288], ["C", 0.3333, 0.0, 0.3288], ["C", 0.1667, 0.1667, 0.3288], ["C", 0.3333, 0.5, 0.3288], ["C", 0.5, 0.8333, 0.3288], ["C", 0.5, 0.3333, 0.3288], ["C", 0.6667, 0.6667, 0.3288], ["C", 0.8333, 0.0, 0.3288], ["C", 0.6667, 0.1667, 0.3288], ["C", 0.8333, 0.5, 0.3288], ["C", 0.0, 0.8333, 0.3288], ["C", 0.0, 0.3333, 0.3288], ["H", 0.1667, 0.6667, 0.3078], ["H", 0.3333, 0.0, 0.3078], ["H", 0.1667, 0.1667, 0.3078], ["H", 0.3333, 0.5, 0.3078], ["H", 0.5, 0.8333, 0.3078], ["H", 0.5, 0.3333, 0.3078], ["H", 0.6667, 0.6667, 0.3078], ["H", 0.8333, 0.0, 0.3078], ["H", 0.6667, 0.1667, 0.3078], ["H", 0.8333, 0.5, 0.3078], ["H", 0.0, 0.8333, 0.3078], ["H", 0.0, 0.3333, 0.3078], ["Si", 0.0003, 0.499, 0.0007], ["Si", 0.1707, 0.8337, 0.9997], ["Si", 0.003, 0.0024, 0.9994], ["Si", 0.1654, 0.3326, 0.9991], ["Si", 0.3358, 0.6651, 0.9994], ["Si", 0.3326, 0.1681, 0.0014], ["Si", 0.4975, 0.4983, 0.0009], ["Si", 0.672, 0.8355, 0.9991], ["Si", 0.5057, 0.0014, 0.0002], ["Si", 0.6612, 0.331, 0.0005], ["Si", 0.8357, 0.6628, 0.0001], ["Si", 0.833, 0.1702, 0.9994], ["C", 0.1689, 0.6669, 0.012], ["C", 0.3361, 0.0009, 0.0119], ["C", 0.1662, 0.1673, 0.0126], ["C", 0.3319, 0.4988, 0.0123], ["C", 0.503, 0.8325, 0.0118], ["C", 0.4983, 0.3336, 0.0133], ["C", 0.6684, 0.6664, 0.0116], ["C", 0.8356, 0.0027, 0.0115], ["C", 0.6675, 0.1679, 0.0128], ["C", 0.8323, 0.497, 0.0126], ["C", 0.0022, 0.8336, 0.0116], ["C", 0.0008, 0.3331, 0.0122], ["Si", 0.1672, 0.6667, 0.0493], ["Si", 0.3338, 0.0, 0.0494], ["Si", 0.1662, 0.1669, 0.0495], ["Si", 0.3325, 0.4995, 0.0494], ["Si", 0.5007, 0.8329, 0.0492], ["Si", 0.4996, 0.3334, 0.05], ["Si", 0.6669, 0.6667, 0.0492], ["Si", 0.8336, 0.0006, 0.0491], ["Si", 0.667, 0.1669, 0.0496], ["Si", 0.8329, 0.4991, 0.0496], ["Si", 0.0005, 0.8335, 0.0492], ["Si", 0.0001, 0.3329, 0.0494], ["C", 0.1667, 0.5, 0.0619], ["C", 0.3333, 0.8333, 0.0619], ["C", 0.1667, 1.0, 0.0619], ["C", 0.3333, 0.3333, 0.0619], ["C", 0.5, 0.6667, 0.0619], ["C", 0.5, 0.1667, 0.0619], ["C", 0.6667, 0.5, 0.0619], ["C", 0.8333, 0.8333, 0.0619], ["C", 0.6667, 1.0, 0.0619], ["C", 0.8333, 0.3333, 0.0619], ["C", 0.0, 0.6667, 0.0619], ["C", 0.0, 0.1667, 0.0619], ["Si", 0.1667, 0.5, 0.0991], ["Si", 0.3333, 0.8333, 0.0991], ["Si", 0.1667, 1.0, 0.0991], ["Si", 0.3333, 0.3333, 0.0991], ["Si", 0.5, 0.6667, 0.0991], ["Si", 0.5, 0.1667, 0.0991], ["Si", 0.6667, 0.5, 0.0991], ["Si", 0.8333, 0.8333, 0.0991], ["Si", 0.6667, 1.0, 0.0991], ["Si", 0.8333, 0.3333, 0.0991], ["Si", 0.0, 0.6667, 0.0991], ["Si", 0.0, 0.1667, 0.0991], ["C", 0.1667, 0.6667, 0.1116], ["C", 0.3333, 0.0, 0.1116], ["C", 0.1667, 0.1667, 0.1116], ["C", 0.3333, 0.5, 0.1116], ["C", 0.5, 0.8333, 0.1116], ["C", 0.5, 0.3333, 0.1116], ["C", 0.6667, 0.6667, 0.1116], ["C", 0.8333, 0.0, 0.1116], ["C", 0.6667, 0.1667, 0.1116], ["C", 0.8333, 0.5, 0.1116], ["C", 0.0, 0.8333, 0.1116], ["C", 0.0, 0.3333, 0.1116], ["Si", 0.1667, 0.6667, 0.1487], ["Si", 0.3333, 0.0, 0.1487], ["Si", 0.1667, 0.1667, 0.1487], ["Si", 0.3333, 0.5, 0.1487], ["Si", 0.5, 0.8333, 0.1487], ["Si", 0.5, 0.3333, 0.1487], ["Si", 0.6667, 0.6667, 0.1487], ["Si", 0.8333, 0.0, 0.1487], ["Si", 0.6667, 0.1667, 0.1487], ["Si", 0.8333, 0.5, 0.1487], ["Si", 0.0, 0.8333, 0.1487], ["Si", 0.0, 0.3333, 0.1487], ["C", 1.0, 0.5, 0.161], ["C", 0.1667, 0.8333, 0.161], ["C", 0.0, 0.0, 0.161], ["C", 0.1667, 0.3333, 0.161], ["C", 0.3333, 0.6667, 0.161], ["C", 0.3333, 0.1667, 0.161], ["C", 0.5, 0.5, 0.161], ["C", 0.6667, 0.8333, 0.161], ["C", 0.5, 1.0, 0.161], ["C", 0.6667, 0.3333, 0.161], ["C", 0.8333, 0.6667, 0.161], ["C", 0.8333, 0.1667, 0.161], ["Si", 1.0, 0.5, 0.1983], ["Si", 0.1667, 0.8333, 0.1983], ["Si", 0.0, 0.0, 0.1983], ["Si", 0.1667, 0.3333, 0.1983], ["Si", 0.3333, 0.6667, 0.1983], ["Si", 0.3333, 0.1667, 0.1983], ["Si", 0.5, 0.5, 0.1983], ["Si", 0.6667, 0.8333, 0.1983], ["Si", 0.5, 1.0, 0.1983], ["Si", 0.6667, 0.3333, 0.1983], ["Si", 0.8333, 0.6667, 0.1983], ["Si", 0.8333, 0.1667, 0.1983], ["C", 0.1667, 0.6667, 0.2107], ["C", 0.3333, 0.0, 0.2107], ["C", 0.1667, 0.1667, 0.2107], ["C", 0.3333, 0.5, 0.2107], ["C", 0.5, 0.8333, 0.2107], ["C", 0.5, 0.3333, 0.2107], ["C", 0.6667, 0.6667, 0.2107], ["C", 0.8333, 0.0, 0.2107], ["C", 0.6667, 0.1667, 0.2107], ["C", 0.8333, 0.5, 0.2107], ["C", 0.0, 0.8333, 0.2107], ["C", 0.0, 0.3333, 0.2107], ["H", 0.1667, 0.6667, 0.2318], ["H", 0.3333, 0.0, 0.2318], ["H", 0.1667, 0.1667, 0.2318], ["H", 0.3333, 0.5, 0.2318], ["H", 0.5, 0.8333, 0.2318], ["H", 0.5, 0.3333, 0.2318], ["H", 0.6667, 0.6667, 0.2318], ["H", 0.8333, 0.0, 0.2318], ["H", 0.6667, 0.1667, 0.2318], ["H", 0.8333, 0.5, 0.2318], ["H", 0.0, 0.8333, 0.2318], ["H", 0.0, 0.3333, 0.2318], ["O", 0.3293, 0.1732, 0.9689], ["O", 0.9048, 0.2726, 0.9052], ["O", 0.5982, 0.482, 0.9085], ["Ca", 0.404, 0.9766, 0.662], ["La", 0.0615, 0.3908, 0.6007], ["Ca", 0.9205, 0.7113, 0.5861], ["O", 0.5373, 0.3579, 0.6889], ["O", 0.4829, 0.4977, 0.632], ["Ca", 0.8655, 0.656, 0.7574], ["Ca", 0.1369, 0.142, 0.7074], ["La", 0.7242, 0.3348, 0.6693], ["O", 0.724, 0.7859, 0.7388], ["O", 0.9995, 0.4981, 0.9685], ["O", 0.8857, 0.7911, 0.7929], ["O", 0.52, 0.5167, 0.5707], ["O", 0.9649, 0.1067, 0.8357], ["O", 0.5153, 0.0167, 0.8585], ["O", 0.9928, 0.5252, 0.573], ["O", 0.886, 0.4984, 0.7923], ["Ca", 0.9882, 0.2106, 0.6593], ["Ca", 0.0881, 0.7485, 0.696], ["O", 0.5397, 0.845, 0.8142], ["O", 0.2518, 0.0449, 0.6857], ["Ca", 0.3701, 0.2803, 0.6582], ["Ca", 0.0883, 0.6479, 0.8152], ["Ca", 0.4809, 0.6488, 0.5988], ["O", 0.485, 0.9874, 0.5724], ["O", 0.3407, 0.6646, 0.967], ["O", 0.843, 0.5982, 0.6815], ["O", 0.3375, 0.8385, 0.9165], ["O", 0.7734, 0.7756, 0.8475], ["La", 0.7226, 0.5414, 0.8184], ["Ca", 0.2095, 0.263, 0.8451], ["Ca", 0.0016, 0.8302, 0.9445], ["Ca", 0.1692, 0.0622, 0.596], ["O", 0.1744, 0.3175, 0.5725], ["O", 0.2466, 0.3458, 0.8025], ["O", 0.5862, 0.698, 0.6821], ["Ca", 0.505, 0.358, 0.5985], ["La", 0.0281, 0.9196, 0.8286], ["Ca", 0.0065, 0.2776, 0.8056], ["La", 0.418, 0.33, 0.7743], ["O", 0.6832, 0.8389, 0.9664], ["O", 0.1518, 0.8409, 0.5713], ["O", 0.5493, 0.2445, 0.6355], ["La", 0.649, 0.1478, 0.6044], ["O", 0.4417, 0.445, 0.8524], ["La", 0.3002, 0.8121, 0.6038], ["La", 0.3442, 0.5902, 0.6658], ["O", 0.8604, 0.2854, 0.6341], ["O", 0.7589, 0.4457, 0.861], ["Ca", 0.699, 0.6401, 0.6514], ["O", 0.672, 0.3408, 0.5733], ["O", 0.4754, 0.0943, 0.7646], ["O", 0.045, 0.7406, 0.854], ["O", 0.8412, 0.6553, 0.9679], ["La", 0.292, 0.9231, 0.8786], ["La", 0.8162, 0.6746, 0.8851], ["O", 0.8302, 0.1812, 0.9671], ["Ca", 0.8801, 0.0542, 0.9402], ["O", 0.6624, 0.8247, 0.5727], ["O", 0.0491, 0.1239, 0.6259], ["O", 0.8584, 0.7861, 0.6214], ["La", 0.9692, 0.4474, 0.8752], ["La", 0.8179, 0.3644, 0.9408], ["Ca", 0.6517, 0.5708, 0.7103], ["O", 0.6455, 0.4285, 0.7471], ["O", 0.1331, 0.4852, 0.837], ["O", 0.2812, 0.7516, 0.6796], ["La", 0.5128, 0.3028, 0.8755], ["La", 0.4583, 0.0292, 0.8136], ["La", 0.3318, 0.3274, 0.9403], ["O", 0.2205, 0.8801, 0.8031], ["O", 0.975, 0.5959, 0.9105], ["O", 0.0082, 0.0053, 0.9671], ["Ca", 0.4561, 0.1681, 0.7162], ["O", 0.5228, 0.9227, 0.6265], ["O", 0.8402, 0.1652, 0.5744], ["O", 0.2065, 0.3382, 0.6789], ["O", 0.6183, 0.1201, 0.6933], ["O", 0.1801, 0.8357, 0.967], ["O", 0.2658, 0.1662, 0.7441], ["O", 0.3457, 0.1356, 0.907], ["O", 0.3197, 0.6548, 0.5713], ["Ca", 0.7173, 0.9585, 0.8473], ["O", 0.9271, 0.0179, 0.6843], ["O", 0.3551, 0.1793, 0.5716], ["O", 0.8368, 0.8376, 0.9167], ["O", 0.8042, 0.1243, 0.7828], ["Ca", 0.0382, 0.9406, 0.6514], ["O", 0.2733, 0.0934, 0.8483], ["La", 0.7128, 0.8582, 0.7792], ["Ca", 0.1664, 0.6511, 0.9418], ["Ca", 0.2246, 0.9446, 0.7599], ["La", 0.4001, 0.5866, 0.8235], ["O", 0.4883, 0.4915, 0.9684], ["Ca", 0.7051, 0.9126, 0.701], ["La", 0.7167, 0.2757, 0.7684], ["O", 0.9754, 0.9575, 0.5707], ["O", 0.2238, 0.9467, 0.6285], ["O", 0.5582, 0.5828, 0.7938], ["O", 0.6447, 0.3259, 0.9685], ["O", 0.0709, 0.7584, 0.738], ["O", 0.5161, 0.0017, 0.9681], ["Ca", 0.5072, 0.8355, 0.9438], ["Ca", 0.6694, 0.6432, 0.9446], ["O", 0.1671, 0.3289, 0.9666], ["Ca", 0.3652, 0.0266, 0.9447], ["Ca", 0.8351, 0.9704, 0.6011], ["O", 0.5744, 0.2956, 0.8054], ["O", 0.2446, 0.5815, 0.624]]}, "definitions": "The barrier for holes is the channel's valence edge less the insulator's, and that for electrons is the insulator's conduction edge less the channel's. By our own rule, the glass's valence edge passes over one filled level for every 20 anions, which in oxides usually puts it 0.2 to 0.7 eV under the highest, and with nitrogen can put it further. Its conduction edge passes over up to as many empty levels that are spread over fewer than ten atoms.", "run_times": ["r²SCAN and HSE06 on the channel's crystal (8 atoms): 8 s on 16 vCPUs (Intel Xeon).", "melt, quench and vibrations of the glass with PET-MAD, 6 runs (99 atoms): 1,885 to 1,964 s each on 4 vCPUs (AMD EPYC).", "r²SCAN relaxation of the glass in the DFT code, 6 runs (99 atoms): 185 to 927 s each on 16 vCPUs (AMD EPYC, Intel Xeon).", "levels of the glass in the DFT code, once with HSE06 and twice with dielectric-dependent PBE0, 6 runs (99 atoms): 221 to 698 s each on 16 vCPUs (AMD EPYC).", "melt and quench of the insulator on the channel with PET-MAD, 10 runs (279 atoms): 1,130 to 1,645 s each on 16 vCPUs (AMD EPYC, Intel Xeon).", "r²SCAN relaxation of the stack in the DFT code, 10 runs (375 atoms): 328 to 1,493 s each on 16 vCPUs (Intel Xeon)."]}